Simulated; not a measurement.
{"material": "NiSi on F-terminated diamond(001)", "family": "contacts to diamond", "design": {"semiconductor": "diamond", "face": "(001)", "contact": "NiSi", "termination": "F"}, "name": "NiSi on F-terminated diamond(001)", "semiconductor": "diamond", "semiconductor_face": "(001)", "contact": "NiSi", "contact_structure": "MnP type", "contact_space_group": "Pnma", "spin": "none, so any magnetic order is left out", "terminating_element": "F", "segregated_element": null, "method": "Periodic cells of alternating semiconductor and contact, each with two interfaces and its own orientation of the contact, which takes the strain. The learned potential PET-MAD chose each cell's endings and arrangement. Our DFT code then relaxed all but the semiconductor's middle in r²SCAN (PAW, 480 eV). A barrier joins r²SCAN's Fermi level to the bulk's HSE06 band edges through the electrostatic potential in that middle, with spin–orbit coupling in the valence edge. It and the interface energy are means of the cell's two interfaces. The interface energy is against the bulk semiconductor and the strained contact, whose strain energy is the learned potential's, at the chemical potentials given, which are in the middle of any range that is left free, and against the pure element for any added atoms. That with no reservoir has each cell at the potentials that favour it least, of those that the two crystals allow. A relaxation has settled once its forces are under 0.12 eV/Å and the next step promises under 0.03 eV, or once they are under 0.35 eV/Å and two steps have gained under 0.03 eV.", "check_against_measurements": {"summary": "This method failed its comparison with measurements on such contacts. Against published hole barriers of 38 contacts on bare or terminated diamond, it was 0.62 eV off (root mean square), and 0.31 eV too high on average. The difference between two contacts or terminations was 0.66 eV off, which ties with the 0.67 eV of predicting none. Compounds and interface energies are unchecked. That comparison came before terminated faces were made to keep their order, and a rerun of most of those cases was no better. The calculated gap is 5.30 eV, against a measured 5.47 (as quoted by Baumann and Nemanich, Journal of Applied Physics 83, 2072, 1998). So these values are this method's, and aren't known to be a real contact's.", "properties": {}}, "notes": ["the interface energy includes the added atoms' binding, against their own gas or crystal, so it can be negative", "every interface is clean and at 0 K; the search lets the outer 3 to 4 Å of each crystal mix, which for a reactive metal can take up most or all of the contact, as that may be only 11 Å thick", "the search is short and can miss the lowest arrangement, and the barriers have no image lowering or band bending", "the k-mesh is shifted to leave out the zone's centre, so states at a band's very edge aren't sampled; a negative barrier means that the Fermi level lies in the band, and its size is rough", "VASP supplied the band edges' small steps from the k-mesh to the true extrema, and the spin–orbit shift", "each face has one terminating atom for each of its outer atoms, and the search favoured arrangements that keep that layer on it under the contact"], "electron_barrier_eV": 1.54, "hole_barrier_eV": 3.76, "hse06_band_gap_eV": 5.3, "interface_energy_J_per_m2": -2.31, "interface_energy_with_no_reservoir_J_per_m2": -2.08, "values_are": "means over the cells", "cells_without_a_result": 0, "barrier_standard_error_eV": 0.16, "barrier_standard_error_is": "from the 0.23 eV by which such a contact's cells usually scatter", "chemical_potentials_against_the_elements_eV": {"C": 0.0, "Ni": -0.48, "Si": -0.48}, "cells": [{"contact_face": "(001)", "contact_strains_percent": [0.3, -1.4], "area_angstrom2": 50.7, "formula": "C152F16Ni36Si34", "electron_barrier_eV": 1.5, "hole_barrier_eV": 3.8, "interface_energy_J_per_m2": -2.29, "k_mesh": [6, 4, 1], "largest_force_eV_per_angstrom": 0.237, "relaxation_settled": true, "thickest_mixed_layer_angstrom": 0.0, "contact_atoms": 70, "contact_atoms_over_3.6_angstrom_from_the_semiconductors": 70, "structure_from_the_learned_potential": {"lattice_angstrom": [[5.035, 0.0, 0.0], [0.0, 10.071, 0.0], [-1.999, 2.818, 38.645]], "species": ["Si", "Si", "Si", "Si", "Si", "Si", "Ni", "Ni", "Ni", "Ni", "Ni", "Ni", "Si", "Si", "F", "F", "F", "F", "F", "F", "F", "F", "C", "C", "C", "C", "C", "C", "C", "C", "C", "C", "C", "C", "C", "C", "C", "C", "C", "C", "C", "C", "C", "C", "C", "C", "C", "C", "C", "C", "C", "C", "C", "C", "C", "C", "C", "C", "C", "C", "C", "C", "C", "C", "C", "C", "C", "C", "C", "C", "C", "C", "C", "C", "C", "C", "C", "C", "C", "C", "C", "C", "C", "C", "C", "C", "C", "C", "C", "C", "C", "C", "C", "C", "C", "C", "C", "C", "C", "C", "C", "C", "C", "C", "C", "C", "C", "C", "C", "C", "C", "C", "C", "C", "C", "C", "C", "C", "C", "C", "C", "C", "C", "C", "C", "C", "C", "C", "C", "C", "C", "C", "C", "C", "C", "C", "C", "C", "C", "C", "C", "C", "C", "C", "C", "C", "C", "C", "C", "C", "C", "C", "C", "C", "C", "C", "C", "C", "C", "C", "C", "C", "C", "C", "C", "C", "C", "C", "C", "C", "C", "C", "C", "C", "F", "F", "F", "F", "F", "F", "F", "F", "Si", "Si", "Ni", "Ni", "Ni", "Ni", "Ni", "Ni", "Si", "Si", "Si", "Si", "Si", "Si", "Ni", "Ni", "Ni", "Ni", "Ni", "Ni", "Si", "Si", "Si", "Si", "Si", "Si", "Ni", "Ni", "Ni", "Ni", "Ni", "Ni", "Si", "Si", "Si", "Si", "Si", "Si", "Ni", "Ni", "Ni", "Ni", "Ni", "Ni", "Si", "Si", "Si", "Si", "Si", "Si", "Ni", "Ni", "Ni", "Ni", "Ni", "Ni"], "cartesian_positions_angstrom": [[5.116, 6.263, -14.293], [0.098, 9.668, -14.244], [0.098, 2.855, -14.236], [3.353, 1.227, -13.328], [3.209, 4.5, -13.145], [3.209, 8.024, -13.152], [1.77, 6.263, -12.785], [1.759, 9.841, -12.755], [1.758, 2.679, -12.746], [4.343, 6.264, -12.182], [4.294, 9.666, -12.152], [4.291, 2.854, -12.144], [0.808, 4.475, -11.931], [0.81, 8.049, -11.926], [3.78, 0.016, -9.219], [3.779, 7.54, -9.21], [3.782, 2.512, -9.21], [1.261, 0.007, -9.204], [1.26, 7.533, -9.203], [1.26, 2.503, -9.208], [3.778, 5.061, -9.2], [1.264, 5.063, -9.196], [3.779, 8.004, -7.929], [3.777, 9.625, -7.934], [1.259, 9.618, -7.928], [1.258, 2.969, -7.929], [3.777, 2.97, -7.926], [3.778, 4.588, -7.925], [1.262, 8.003, -7.922], [1.263, 4.586, -7.916], [5.034, 9.99, -7.133], [0.0, 2.598, -7.13], [2.518, 9.99, -7.133], [2.517, 2.598, -7.13], [2.52, 7.635, -7.128], [5.036, 4.957, -7.127], [5.037, 7.633, -7.131], [2.522, 4.958, -7.124], [2.52, 1.258, -6.317], [5.034, 1.258, -6.315], [-0.0, 6.297, -6.313], [2.517, 6.296, -6.313], [0.001, 3.778, -6.146], [2.521, 3.776, -6.146], [5.036, 8.812, -6.149], [2.52, 8.814, -6.146], [1.26, 1.258, -5.389], [3.777, 1.257, -5.386], [3.777, 6.294, -5.387], [1.259, 6.296, -5.385], [1.259, 8.812, -5.291], [3.779, 3.778, -5.291], [1.259, 3.776, -5.292], [3.779, 8.81, -5.292], [3.776, 5.045, -4.45], [3.776, 0.007, -4.45], [3.778, 2.508, -4.451], [3.777, 7.543, -4.448], [1.259, 7.545, -4.445], [1.258, 2.507, -4.448], [1.26, 0.01, -4.448], [1.258, 5.044, -4.448], [2.518, 7.553, -3.561], [2.518, 0.0, -3.561], [2.518, 2.518, -3.561], [2.518, 5.036, -3.561], [0.0, 7.553, -3.561], [0.0, 0.0, -3.561], [0.0, 2.518, -3.561], [5.036, 5.036, -3.561], [2.518, 8.812, -2.67], [2.518, 1.259, -2.67], [2.518, 3.777, -2.67], [2.518, 6.294, -2.67], [0.0, 8.812, -2.67], [0.0, 1.259, -2.67], [5.036, 3.777, -2.67], [5.036, 6.294, -2.67], [3.777, 6.294, -1.78], [3.777, 8.812, -1.78], [3.777, 1.259, -1.78], [3.777, 3.777, -1.78], [1.259, 6.294, -1.78], [1.259, 8.812, -1.78], [1.259, 1.259, -1.78], [1.259, 3.777, -1.78], [3.777, 7.553, -0.89], [3.777, 10.071, -0.89], [3.777, 2.518, -0.89], [3.777, 5.036, -0.89], [1.259, 7.553, -0.89], [1.259, 10.071, -0.89], [1.259, 2.518, -0.89], [1.259, 5.036, -0.89], [0.0, 5.036, 0.0], [0.0, 7.553, 0.0], [0.0, 0.0, 0.0], [0.0, 2.518, 0.0], [2.518, 5.036, 0.0], [2.518, 7.553, 0.0], [2.518, 0.0, 0.0], [2.518, 2.518, 0.0], [0.0, 6.294, 0.89], [0.0, 8.812, 0.89], [0.0, 1.259, 0.89], [5.036, 3.777, 0.89], [2.518, 6.294, 0.89], [2.518, 8.812, 0.89], [2.518, 1.259, 0.89], [2.518, 3.777, 0.89], [1.259, 3.777, 1.78], [1.259, 6.294, 1.78], [1.259, 8.812, 1.78], [1.259, 1.259, 1.78], [3.777, 3.777, 1.78], [3.777, 6.294, 1.78], [3.777, 8.812, 1.78], [3.777, 1.259, 1.78], [1.259, 5.036, 2.67], [1.259, 7.553, 2.67], [1.259, 0.0, 2.67], [1.259, 2.518, 2.67], [3.777, 5.036, 2.67], [3.777, 7.553, 2.67], [3.777, 0.0, 2.67], [3.777, 2.518, 2.67], [2.518, 2.518, 3.561], [2.518, 5.036, 3.561], [2.518, 7.553, 3.561], [2.518, 0.0, 3.561], [5.036, 2.518, 3.561], [5.036, 5.036, 3.561], [5.036, 7.553, 3.561], [0.0, 0.0, 3.561], [2.524, 6.294, 4.449], [2.527, 1.259, 4.449], [2.526, 8.811, 4.449], [5.025, 8.814, 4.449], [5.024, 6.294, 4.448], [5.026, 1.259, 4.448], [2.524, 3.776, 4.45], [5.024, 3.775, 4.449], [1.259, 8.812, 5.29], [1.256, 6.294, 5.291], [1.259, 1.26, 5.29], [1.257, 3.776, 5.292], [3.774, 6.293, 5.387], [3.775, 1.259, 5.387], [3.774, 8.813, 5.387], [3.774, 3.775, 5.388], [1.259, 0.002, 6.146], [1.257, 7.554, 6.144], [1.257, 5.035, 6.146], [1.258, 2.517, 6.149], [3.777, 0.001, 6.317], [3.775, 7.553, 6.313], [3.773, 5.033, 6.315], [3.775, 2.517, 6.317], [0.08, -0.005, 7.129], [0.077, 7.549, 7.126], [0.077, 5.037, 7.127], [0.077, 2.518, 7.129], [2.436, -0.002, 7.133], [2.436, 2.517, 7.137], [2.435, 7.556, 7.128], [2.435, 5.041, 7.132], [0.445, 8.808, 7.921], [0.449, 6.293, 7.923], [0.446, 1.257, 7.923], [2.061, 8.808, 7.929], [2.066, 6.298, 7.93], [0.446, 3.777, 7.925], [2.062, 1.257, 7.931], [2.064, 3.781, 7.93], [5.012, 6.304, 9.203], [5.002, 8.804, 9.198], [5.008, 1.258, 9.196], [5.009, 3.775, 9.197], [2.521, 8.805, 9.212], [2.526, 6.304, 9.211], [2.523, 1.26, 9.218], [2.524, 3.786, 9.218], [0.502, 9.194, 11.852], [0.5, 5.624, 11.869], [2.052, 4.003, 12.046], [2.049, 0.751, 12.036], [2.002, 7.409, 12.089], [4.585, 0.928, 12.643], [4.584, 3.822, 12.659], [4.571, 7.413, 12.704], [3.132, 9.181, 13.048], [3.135, 5.644, 13.056], [2.986, 2.372, 13.228], [1.211, 0.748, 14.133], [1.213, 3.999, 14.145], [1.232, 7.411, 14.201], [4.728, 5.708, 14.716], [4.725, 9.115, 14.71], [4.696, 2.369, 14.792], [2.224, 5.7, 15.353], [2.223, 9.122, 15.347], [2.201, 2.368, 15.428], [3.774, 7.413, 15.944], [3.779, 0.69, 16.021], [3.777, 4.054, 16.015], [0.576, 5.729, 16.91], [0.573, 9.09, 16.899], [0.543, 2.367, 16.967], [2.137, 7.418, 17.517], [2.126, 0.683, 17.556], [2.124, 4.05, 17.551], [4.653, 7.415, 18.161], [4.649, 0.666, 18.212], [4.646, 4.071, 18.207], [3.079, 5.744, 18.795], [3.084, 9.075, 18.823], [3.088, 2.367, 18.799], [1.263, 7.416, 19.722], [1.268, 0.677, 19.752], [1.258, 4.054, 19.749], [4.733, 5.755, 20.337], [4.729, 9.074, 20.384], [4.736, 2.349, 20.341], [2.22, 5.737, 20.991], [2.21, 9.072, 21.027], [2.223, 2.369, 20.996], [3.772, 7.401, 21.648], [3.77, 0.69, 21.636], [3.802, 4.052, 21.58], [0.568, 5.731, 22.53], [0.571, 9.078, 22.598], [0.569, 2.364, 22.532], [2.124, 7.373, 23.202], [2.125, 0.715, 23.195], [2.146, 4.049, 23.118], [4.656, 7.381, 23.837], [4.656, 0.709, 23.83], [4.685, 4.048, 23.755]]}, "structure_relaxed_in_r2scan": {"lattice_angstrom": [[5.035, 0.0, 0.0], [0.0, 10.071, 0.0], [-1.868, 2.832, 39.893]], "species": ["Si", "Si", "Si", "Si", "Si", "Si", "Ni", "Ni", "Ni", "Ni", "Ni", "Ni", "Si", "Si", "F", "F", "F", "F", "F", "F", "F", "F", "C", "C", "C", "C", "C", "C", "C", "C", "C", "C", "C", "C", "C", "C", "C", "C", "C", "C", "C", "C", "C", "C", "C", "C", "C", "C", "C", "C", "C", "C", "C", "C", "C", "C", "C", "C", "C", "C", "C", "C", "C", "C", "C", "C", "C", "C", "C", "C", "C", "C", "C", "C", "C", "C", "C", "C", "C", "C", "C", "C", "C", "C", "C", "C", "C", "C", "C", "C", "C", "C", "C", "C", "C", "C", "C", "C", "C", "C", "C", "C", "C", "C", "C", "C", "C", "C", "C", "C", "C", "C", "C", "C", "C", "C", "C", "C", "C", "C", "C", "C", "C", "C", "C", "C", "C", "C", "C", "C", "C", "C", "C", "C", "C", "C", "C", "C", "C", "C", "C", "C", "C", "C", "C", "C", "C", "C", "C", "C", "C", "C", "C", "C", "C", "C", "C", "C", "C", "C", "C", "C", "C", "C", "C", "C", "C", "C", "C", "C", "C", "C", "C", "C", "F", "F", "F", "F", "F", "F", "F", "F", "Si", "Si", "Ni", "Ni", "Ni", "Ni", "Ni", "Ni", "Si", "Si", "Si", "Si", "Si", "Si", "Ni", "Ni", "Ni", "Ni", "Ni", "Ni", "Si", "Si", "Si", "Si", "Si", "Si", "Ni", "Ni", "Ni", "Ni", "Ni", "Ni", "Si", "Si", "Si", "Si", "Si", "Si", "Ni", "Ni", "Ni", "Ni", "Ni", "Ni", "Si", "Si", "Si", "Si", "Si", "Si", "Ni", "Ni", "Ni", "Ni", "Ni", "Ni"], "cartesian_positions_angstrom": [[4.982, 6.264, -14.973], [-0.036, 9.664, -14.985], [-0.035, 2.851, -14.991], [3.236, 1.216, -14.081], [3.052, 4.518, -13.824], [3.047, 8.009, -13.824], [1.615, 6.266, -13.463], [1.619, 9.85, -13.504], [1.626, 2.667, -13.512], [4.207, 6.264, -12.88], [4.17, 9.652, -12.897], [4.17, 2.863, -12.904], [0.706, 4.442, -12.59], [0.707, 8.08, -12.552], [3.779, 0.004, -9.203], [3.778, 7.543, -9.209], [3.775, 2.514, -9.202], [1.256, 0.006, -9.206], [1.26, 7.55, -9.211], [1.259, 2.521, -9.2], [3.772, 5.042, -9.213], [1.262, 5.05, -9.204], [3.778, 7.992, -7.94], [3.778, 9.615, -7.936], [1.26, 9.626, -7.94], [1.259, 2.97, -7.931], [3.776, 2.974, -7.936], [3.775, 4.596, -7.942], [1.26, 8.002, -7.942], [1.258, 4.594, -7.937], [5.036, 9.989, -7.13], [-0.003, 2.598, -7.128], [2.519, 9.991, -7.13], [2.52, 2.599, -7.128], [2.517, 7.632, -7.135], [5.033, 4.961, -7.133], [5.038, 7.633, -7.135], [2.518, 4.96, -7.132], [2.52, 1.259, -6.316], [5.038, 1.258, -6.317], [0.0, 6.298, -6.318], [2.515, 6.297, -6.318], [-0.001, 3.782, -6.147], [2.518, 3.782, -6.145], [5.035, 8.808, -6.145], [2.517, 8.809, -6.147], [1.261, 1.26, -5.389], [3.779, 1.257, -5.388], [3.775, 6.292, -5.394], [1.258, 6.293, -5.389], [1.259, 8.814, -5.293], [3.777, 3.779, -5.294], [1.258, 3.776, -5.295], [3.775, 8.809, -5.294], [3.777, 5.047, -4.449], [3.776, 0.005, -4.45], [3.776, 2.51, -4.45], [3.777, 7.54, -4.451], [1.259, 7.544, -4.451], [1.259, 2.51, -4.449], [1.258, 0.01, -4.449], [1.259, 5.043, -4.45], [2.518, 7.553, -3.561], [2.518, 0.0, -3.561], [2.518, 2.518, -3.561], [2.518, 5.036, -3.561], [0.0, 7.553, -3.561], [0.0, 0.0, -3.561], [0.0, 2.518, -3.561], [5.036, 5.036, -3.561], [2.518, 8.812, -2.67], [2.518, 1.259, -2.67], [2.518, 3.777, -2.67], [2.518, 6.294, -2.67], [0.0, 8.812, -2.67], [0.0, 1.259, -2.67], [5.036, 3.777, -2.67], [5.036, 6.294, -2.67], [3.777, 6.294, -1.78], [3.777, 8.812, -1.78], [3.777, 1.259, -1.78], [3.777, 3.777, -1.78], [1.259, 6.294, -1.78], [1.259, 8.812, -1.78], [1.259, 1.259, -1.78], [1.259, 3.777, -1.78], [3.777, 7.553, -0.89], [3.777, 10.071, -0.89], [3.777, 2.518, -0.89], [3.777, 5.036, -0.89], [1.259, 7.553, -0.89], [1.259, 10.071, -0.89], [1.259, 2.518, -0.89], [1.259, 5.036, -0.89], [0.0, 5.036, 0.0], [0.0, 7.553, 0.0], [0.0, 0.0, 0.0], [0.0, 2.518, 0.0], [2.518, 5.036, 0.0], [2.518, 7.553, 0.0], [2.518, 0.0, 0.0], [2.518, 2.518, 0.0], [0.0, 6.294, 0.89], [0.0, 8.812, 0.89], [0.0, 1.259, 0.89], [5.036, 3.777, 0.89], [2.518, 6.294, 0.89], [2.518, 8.812, 0.89], [2.518, 1.259, 0.89], [2.518, 3.777, 0.89], [1.259, 3.777, 1.78], [1.259, 6.294, 1.78], [1.259, 8.812, 1.78], [1.259, 1.259, 1.78], [3.777, 3.777, 1.78], [3.777, 6.294, 1.78], [3.777, 8.812, 1.78], [3.777, 1.259, 1.78], [1.259, 5.036, 2.67], [1.259, 7.553, 2.67], [1.259, 0.0, 2.67], [1.259, 2.518, 2.67], [3.777, 5.036, 2.67], [3.777, 7.553, 2.67], [3.777, 0.0, 2.67], [3.777, 2.518, 2.67], [2.518, 2.518, 3.561], [2.518, 5.036, 3.561], [2.518, 7.553, 3.561], [2.518, 0.0, 3.561], [5.036, 2.518, 3.561], [5.036, 5.036, 3.561], [5.036, 7.553, 3.561], [0.0, 0.0, 3.561], [2.525, 6.294, 4.448], [2.526, 1.259, 4.45], [2.527, 8.812, 4.449], [5.027, 8.812, 4.45], [5.027, 6.294, 4.45], [5.028, 1.259, 4.449], [2.529, 3.777, 4.449], [5.026, 3.777, 4.45], [1.26, 8.813, 5.294], [1.26, 6.293, 5.292], [1.259, 1.261, 5.295], [1.26, 3.774, 5.293], [3.775, 6.294, 5.388], [3.778, 1.26, 5.388], [3.776, 8.811, 5.39], [3.777, 3.775, 5.39], [1.259, 0.002, 6.145], [1.259, 7.552, 6.144], [1.263, 5.034, 6.144], [1.259, 2.517, 6.148], [3.776, -0.0, 6.314], [3.777, 7.552, 6.314], [3.779, 5.035, 6.313], [3.779, 2.517, 6.318], [0.076, 0.0, 7.127], [0.077, 7.555, 7.126], [0.081, 5.035, 7.126], [0.08, 2.516, 7.132], [2.44, 0.0, 7.13], [2.441, 2.517, 7.131], [2.441, 7.553, 7.128], [2.442, 5.035, 7.129], [0.441, 8.814, 7.935], [0.45, 6.296, 7.926], [0.444, 1.256, 7.938], [2.065, 8.812, 7.93], [2.071, 6.294, 7.934], [0.452, 3.777, 7.933], [2.066, 1.259, 7.934], [2.072, 3.776, 7.935], [5.029, 6.299, 9.193], [5.018, 8.818, 9.201], [5.028, 1.254, 9.205], [5.034, 3.774, 9.2], [2.515, 8.808, 9.199], [2.519, 6.297, 9.204], [2.517, 1.253, 9.203], [2.522, 3.782, 9.206], [0.522, 9.236, 12.368], [0.517, 5.596, 12.324], [2.081, 4.009, 12.599], [2.08, 0.763, 12.607], [2.045, 7.412, 12.599], [4.625, 0.961, 13.216], [4.635, 3.805, 13.208], [4.625, 7.411, 13.187], [3.199, 9.175, 13.523], [3.204, 5.652, 13.525], [3.012, 2.391, 13.798], [1.25, 0.762, 14.699], [1.252, 4.008, 14.693], [1.269, 7.413, 14.692], [4.751, 5.712, 15.229], [4.751, 9.127, 15.226], [4.725, 2.379, 15.354], [2.237, 5.729, 15.897], [2.237, 9.102, 15.887], [2.224, 2.387, 16.008], [3.812, 7.419, 16.462], [3.8, 0.684, 16.538], [3.804, 4.08, 16.538], [0.592, 5.741, 17.435], [0.589, 9.095, 17.426], [0.556, 2.377, 17.511], [2.165, 7.426, 18.048], [2.153, 0.689, 18.08], [2.153, 4.062, 18.082], [4.677, 7.424, 18.692], [4.671, 0.671, 18.751], [4.669, 4.084, 18.742], [3.092, 5.754, 19.314], [3.097, 9.084, 19.339], [3.104, 2.375, 19.317], [1.29, 7.425, 20.257], [1.295, 0.685, 20.284], [1.284, 4.064, 20.284], [4.751, 5.766, 20.847], [4.746, 9.084, 20.902], [4.754, 2.357, 20.857], [2.234, 5.752, 21.517], [2.224, 9.083, 21.544], [2.234, 2.375, 21.518], [3.8, 7.414, 22.17], [3.798, 0.696, 22.161], [3.829, 4.062, 22.093], [0.589, 5.754, 23.063], [0.578, 9.09, 23.133], [0.584, 2.36, 23.066], [2.152, 7.411, 23.707], [2.152, 0.706, 23.696], [2.162, 4.051, 23.596], [4.672, 7.387, 24.366], [4.673, 0.721, 24.364], [4.695, 4.061, 24.249]]}}, {"contact_face": "(101)", "contact_strains_percent": [6.4, -5.8], "area_angstrom2": 50.7, "formula": "C168F16Ni32Si28", "electron_barrier_eV": 1.58, "hole_barrier_eV": 3.71, "interface_energy_J_per_m2": -2.32, "k_mesh": [4, 4, 1], "largest_force_eV_per_angstrom": 0.325, "relaxation_settled": true, "thickest_mixed_layer_angstrom": 0.0, "contact_atoms": 60, "contact_atoms_over_3.6_angstrom_from_the_semiconductors": 60, "structure_from_the_learned_potential": {"lattice_angstrom": [[5.035, 5.035, 0.0], [-5.035, 5.035, 0.0], [2.263, 0.233, 37.694]], "species": ["Si", "Si", "Si", "Si", "Ni", "Ni", "Ni", "Ni", "Ni", "Ni", "Si", "Si", "Si", "Si", "Ni", "Ni", "F", "F", "F", "F", "F", "F", "F", "F", "C", "C", "C", "C", "C", "C", "C", "C", "C", "C", "C", "C", "C", "C", "C", "C", "C", "C", "C", "C", "C", "C", "C", "C", "C", "C", "C", "C", "C", "C", "C", "C", "C", "C", "C", "C", "C", "C", "C", "C", "C", "C", "C", "C", "C", "C", "C", "C", "C", "C", "C", "C", "C", "C", "C", "C", "C", "C", "C", "C", "C", "C", "C", "C", "C", "C", "C", "C", "C", "C", "C", "C", "C", "C", "C", "C", "C", "C", "C", "C", "C", "C", "C", "C", "C", "C", "C", "C", "C", "C", "C", "C", "C", "C", "C", "C", "C", "C", "C", "C", "C", "C", "C", "C", "C", "C", "C", "C", "C", "C", "C", "C", "C", "C", "C", "C", "C", "C", "C", "C", "C", "C", "C", "C", "C", "C", "C", "C", "C", "C", "C", "C", "C", "C", "C", "C", "C", "C", "C", "C", "C", "C", "C", "C", "C", "C", "C", "C", "C", "C", "C", "C", "C", "C", "C", "C", "C", "C", "C", "C", "C", "C", "C", "C", "C", "C", "C", "C", "F", "F", "F", "F", "F", "F", "F", "F", "Ni", "Ni", "Si", "Si", "Si", "Si", "Ni", "Ni", "Ni", "Ni", "Ni", "Ni", "Si", "Si", "Si", "Si", "Si", "Si", "Ni", "Ni", "Ni", "Ni", "Ni", "Ni", "Ni", "Ni", "Si", "Si", "Si", "Si", "Si", "Si", "Si", "Si", "Ni", "Ni", "Ni", "Ni", "Ni", "Ni", "Ni", "Ni", "Si", "Si"], "cartesian_positions_angstrom": [[1.167, 2.605, -14.656], [3.686, 5.122, -14.654], [-3.767, 5.02, -14.08], [-1.249, 7.538, -14.078], [2.48, 6.328, -13.171], [-0.039, 3.812, -13.172], [-1.728, 5.5, -13.171], [0.79, 8.017, -13.171], [-0.196, 1.45, -13.122], [2.321, 3.968, -13.122], [0.432, 5.858, -12.457], [-2.088, 3.341, -12.457], [1.711, 2.058, -12.12], [4.224, 4.58, -12.113], [-3.676, 4.929, -11.775], [-1.157, 7.445, -11.771], [1.28, 7.56, -9.206], [-3.769, 5.027, -9.218], [-1.251, 7.581, -9.209], [-1.264, 5.021, -9.212], [3.785, 5.013, -9.206], [1.27, 2.548, -9.196], [1.264, 5.025, -9.214], [-1.255, 2.515, -9.211], [1.265, 7.102, -7.93], [-1.26, 5.482, -7.933], [-1.249, 7.102, -7.923], [3.783, 5.489, -7.926], [1.265, 2.07, -7.923], [-1.256, 2.067, -7.933], [1.263, 5.484, -7.934], [-3.774, 5.489, -7.928], [0.01, 7.47, -7.127], [-2.518, 5.116, -7.133], [-2.51, 7.473, -7.131], [0.006, 0.081, -7.13], [2.523, 7.472, -7.134], [0.002, 5.114, -7.137], [2.524, 5.114, -7.134], [0.0, 2.432, -7.132], [0.003, 8.811, -6.314], [2.522, 3.776, -6.312], [-2.517, 3.775, -6.315], [0.002, 3.775, -6.316], [-2.513, 6.293, -6.147], [0.004, 6.29, -6.148], [2.521, 6.293, -6.149], [0.001, 1.258, -6.144], [-1.257, 3.776, -5.382], [3.782, 3.778, -5.386], [1.261, 3.773, -5.386], [1.261, 8.811, -5.384], [-3.773, 6.293, -5.292], [-1.254, 6.294, -5.292], [3.778, 6.293, -5.293], [1.264, 6.294, -5.297], [-1.259, 5.028, -4.446], [1.259, 5.027, -4.453], [-1.259, 2.523, -4.449], [-3.777, 5.026, -4.446], [1.259, 2.526, -4.446], [-1.26, 7.563, -4.449], [1.259, 7.557, -4.449], [3.777, 5.027, -4.45], [0.0, 0.0, -3.561], [0.0, 2.518, -3.561], [-2.518, 2.518, -3.561], [-2.518, 5.036, -3.561], [2.518, 2.518, -3.561], [2.518, 5.036, -3.561], [0.0, 5.036, -3.561], [0.0, 7.553, -3.561], [0.0, 1.259, -2.67], [0.0, 3.777, -2.67], [-2.518, 3.777, -2.67], [-2.518, 6.294, -2.67], [2.518, 3.777, -2.67], [2.518, 6.294, -2.67], [0.0, 6.294, -2.67], [0.0, 8.812, -2.67], [-3.777, 3.777, -1.78], [1.259, 1.259, -1.78], [-1.259, 1.259, -1.78], [-1.259, 3.777, -1.78], [-1.259, 6.294, -1.78], [3.777, 3.777, -1.78], [1.259, 3.777, -1.78], [1.259, 6.294, -1.78], [-3.777, 5.036, -0.89], [1.259, 2.518, -0.89], [-1.259, 2.518, -0.89], [-1.259, 5.036, -0.89], [-1.259, 7.553, -0.89], [3.777, 5.036, -0.89], [1.259, 5.036, -0.89], [1.259, 7.553, -0.89], [-2.518, 2.518, 0.0], [-2.518, 5.036, 0.0], [0.0, 0.0, 0.0], [0.0, 2.518, 0.0], [0.0, 5.036, 0.0], [0.0, 7.553, 0.0], [2.518, 2.518, 0.0], [2.518, 5.036, 0.0], [-2.518, 3.777, 0.89], [-2.518, 6.294, 0.89], [0.0, 1.259, 0.89], [0.0, 3.777, 0.89], [0.0, 6.294, 0.89], [0.0, 8.812, 0.89], [2.518, 3.777, 0.89], [2.518, 6.294, 0.89], [-1.259, 1.259, 1.78], [-1.259, 3.777, 1.78], [-3.777, 3.777, 1.78], [1.259, 1.259, 1.78], [1.259, 3.777, 1.78], [1.259, 6.294, 1.78], [-1.259, 6.294, 1.78], [3.777, 3.777, 1.78], [-1.259, 2.518, 2.67], [-1.259, 5.036, 2.67], [-3.777, 5.036, 2.67], [1.259, 2.518, 2.67], [1.259, 5.036, 2.67], [1.259, 7.553, 2.67], [-1.259, 7.553, 2.67], [3.777, 5.036, 2.67], [0.0, 0.0, 3.561], [0.0, 2.518, 3.561], [-2.518, 2.518, 3.561], [-2.518, 5.036, 3.561], [2.518, 2.518, 3.561], [2.518, 5.036, 3.561], [0.0, 5.036, 3.561], [0.0, 7.553, 3.561], [-0.002, 3.777, 4.443], [-0.002, 6.293, 4.447], [-0.002, 8.81, 4.445], [-0.002, 1.26, 4.444], [2.517, 6.294, 4.453], [-2.52, 6.294, 4.455], [-2.518, 3.775, 4.455], [2.517, 3.778, 4.455], [-1.247, 1.256, 5.338], [-1.246, 3.776, 5.338], [1.244, 8.814, 5.336], [1.242, 3.774, 5.338], [-1.248, 6.296, 5.339], [1.246, 6.295, 5.339], [1.243, 1.261, 5.339], [-1.246, 8.815, 5.34], [-1.25, 2.516, 6.226], [-3.795, 5.036, 6.225], [3.787, 5.036, 6.229], [1.24, 2.518, 6.229], [-1.246, 7.555, 6.225], [1.246, 7.555, 6.225], [-1.245, 5.036, 6.227], [1.243, 5.034, 6.226], [2.516, 2.518, 7.063], [-2.521, 5.034, 7.063], [2.515, 7.556, 7.068], [2.515, 5.04, 7.062], [-0.006, 2.524, 7.166], [-0.004, 10.071, 7.168], [-0.002, 5.038, 7.168], [-0.001, 7.549, 7.162], [-2.518, 3.779, 7.922], [-2.519, 6.294, 7.918], [2.512, 3.78, 7.919], [2.51, 6.296, 7.923], [-0.002, 3.778, 8.094], [-0.004, 6.296, 8.096], [-0.002, 8.808, 8.09], [-0.003, 1.264, 8.089], [-1.341, 3.776, 8.904], [-1.345, 6.296, 8.906], [-3.698, 6.291, 8.901], [3.692, 3.78, 8.905], [1.335, 3.777, 8.907], [3.693, 6.298, 8.904], [-3.698, 3.775, 8.902], [1.334, 6.299, 8.908], [-1.709, 5.033, 9.701], [1.702, 2.514, 9.703], [-3.325, 5.033, 9.696], [-1.719, 7.554, 9.696], [-1.715, 2.52, 9.704], [1.706, 7.556, 9.701], [3.321, 5.038, 9.704], [1.703, 5.038, 9.704], [-1.256, 5.042, 10.981], [-1.249, 2.526, 10.978], [1.246, 2.509, 10.983], [3.788, 5.043, 10.98], [1.235, 7.565, 10.975], [-1.238, 7.561, 10.979], [-3.794, 5.039, 10.988], [1.237, 5.043, 10.982], [-1.373, 7.639, 13.526], [-3.887, 5.122, 13.53], [0.796, 7.989, 13.875], [-1.722, 5.472, 13.881], [-0.44, 1.674, 14.218], [2.076, 4.195, 14.219], [0.186, 6.084, 14.881], [-2.334, 3.566, 14.882], [4.234, 4.552, 14.927], [1.717, 2.036, 14.928], [0.028, 3.723, 14.932], [2.549, 6.241, 14.935], [-1.28, 7.551, 15.834], [-3.799, 5.034, 15.836], [1.339, 7.448, 16.414], [-1.178, 4.93, 16.415], [0.817, 2.936, 16.947], [3.335, 5.454, 16.948], [1.05, 5.22, 17.185], [-1.468, 2.702, 17.184], [-2.658, 6.412, 17.316], [-0.141, 8.929, 17.316], [2.554, 3.713, 18.505], [0.037, 1.196, 18.505], [-1.14, 4.892, 18.659], [1.377, 7.41, 18.659], [-0.891, 7.16, 18.729], [-3.409, 4.642, 18.73], [1.069, 5.202, 19.454], [-1.449, 2.684, 19.453], [1.181, 2.568, 19.998], [3.699, 5.086, 19.998], [-1.894, 5.645, 20.725], [0.624, 8.163, 20.725], [-1.643, 7.912, 20.795], [-4.161, 5.395, 20.796], [-0.302, 4.055, 20.948], [2.216, 6.573, 20.948], [-0.124, 6.393, 22.136], [-2.642, 3.874, 22.137], [1.202, 2.547, 22.268], [3.72, 5.065, 22.267], [1.437, 4.83, 22.504], [-1.08, 2.312, 22.506]]}, "structure_relaxed_in_r2scan": {"lattice_angstrom": [[5.035, 5.035, 0.0], [-5.035, 5.035, 0.0], [2.124, 0.36, 38.853]], "species": ["Si", "Si", "Si", "Si", "Ni", "Ni", "Ni", "Ni", "Ni", "Ni", "Si", "Si", "Si", "Si", "Ni", "Ni", "F", "F", "F", "F", "F", "F", "F", "F", "C", "C", "C", "C", "C", "C", "C", "C", "C", "C", "C", "C", "C", "C", "C", "C", "C", "C", "C", "C", "C", "C", "C", "C", "C", "C", "C", "C", "C", "C", "C", "C", "C", "C", "C", "C", "C", "C", "C", "C", "C", "C", "C", "C", "C", "C", "C", "C", "C", "C", "C", "C", "C", "C", "C", "C", "C", "C", "C", "C", "C", "C", "C", "C", "C", "C", "C", "C", "C", "C", "C", "C", "C", "C", "C", "C", "C", "C", "C", "C", "C", "C", "C", "C", "C", "C", "C", "C", "C", "C", "C", "C", "C", "C", "C", "C", "C", "C", "C", "C", "C", "C", "C", "C", "C", "C", "C", "C", "C", "C", "C", "C", "C", "C", "C", "C", "C", "C", "C", "C", "C", "C", "C", "C", "C", "C", "C", "C", "C", "C", "C", "C", "C", "C", "C", "C", "C", "C", "C", "C", "C", "C", "C", "C", "C", "C", "C", "C", "C", "C", "C", "C", "C", "C", "C", "C", "C", "C", "C", "C", "C", "C", "C", "C", "C", "C", "C", "C", "F", "F", "F", "F", "F", "F", "F", "F", "Ni", "Ni", "Si", "Si", "Si", "Si", "Ni", "Ni", "Ni", "Ni", "Ni", "Ni", "Si", "Si", "Si", "Si", "Si", "Si", "Ni", "Ni", "Ni", "Ni", "Ni", "Ni", "Ni", "Ni", "Si", "Si", "Si", "Si", "Si", "Si", "Si", "Si", "Ni", "Ni", "Ni", "Ni", "Ni", "Ni", "Ni", "Ni", "Si", "Si"], "cartesian_positions_angstrom": [[1.215, 2.549, -15.291], [3.736, 5.062, -15.294], [-3.712, 4.959, -14.762], [-1.198, 7.478, -14.761], [2.571, 6.23, -13.61], [0.057, 3.704, -13.576], [-1.651, 5.415, -13.802], [0.858, 7.94, -13.807], [-0.128, 1.372, -13.824], [2.389, 3.894, -13.823], [0.484, 5.8, -13.102], [-2.039, 3.281, -13.101], [1.703, 2.06, -12.623], [4.235, 4.564, -12.631], [-3.644, 4.895, -12.479], [-1.132, 7.407, -12.479], [1.266, 7.562, -9.19], [-3.773, 5.029, -9.208], [-1.26, 7.557, -9.208], [-1.258, 5.027, -9.198], [3.777, 5.021, -9.203], [1.267, 2.537, -9.198], [1.257, 5.027, -9.196], [-1.249, 2.521, -9.195], [1.262, 7.102, -7.929], [-1.254, 5.48, -7.932], [-1.255, 7.106, -7.936], [3.775, 5.479, -7.937], [1.261, 2.07, -7.933], [-1.257, 2.067, -7.93], [1.259, 5.479, -7.929], [-3.775, 5.481, -7.941], [0.002, 7.474, -7.122], [-2.519, 5.113, -7.128], [-2.513, 7.476, -7.126], [0.003, 0.076, -7.131], [2.52, 7.475, -7.12], [0.002, 5.109, -7.12], [2.519, 5.108, -7.123], [0.0, 2.441, -7.123], [-0.0, 8.813, -6.314], [2.521, 3.774, -6.314], [-2.519, 3.778, -6.314], [0.002, 3.773, -6.314], [-2.518, 6.293, -6.147], [-0.001, 6.292, -6.142], [2.522, 6.291, -6.14], [0.002, 1.257, -6.146], [-1.257, 3.779, -5.392], [3.777, 3.774, -5.389], [1.261, 3.778, -5.395], [1.258, 8.812, -5.388], [-3.774, 6.292, -5.294], [-1.261, 6.293, -5.296], [3.782, 6.292, -5.289], [1.259, 6.295, -5.294], [-1.259, 5.028, -4.447], [1.26, 5.025, -4.45], [-1.259, 2.528, -4.449], [-3.778, 5.027, -4.445], [1.258, 2.529, -4.451], [-1.258, 7.559, -4.448], [1.26, 7.562, -4.446], [3.777, 5.023, -4.446], [0.0, 0.0, -3.561], [0.0, 2.518, -3.561], [-2.518, 2.518, -3.561], [-2.518, 5.036, -3.561], [2.518, 2.518, -3.561], [2.518, 5.036, -3.561], [0.0, 5.036, -3.561], [0.0, 7.553, -3.561], [0.0, 1.259, -2.67], [0.0, 3.777, -2.67], [-2.518, 3.777, -2.67], [-2.518, 6.294, -2.67], [2.518, 3.777, -2.67], [2.518, 6.294, -2.67], [0.0, 6.294, -2.67], [0.0, 8.812, -2.67], [-3.777, 3.777, -1.78], [1.259, 1.259, -1.78], [-1.259, 1.259, -1.78], [-1.259, 3.777, -1.78], [-1.259, 6.294, -1.78], [3.777, 3.777, -1.78], [1.259, 3.777, -1.78], [1.259, 6.294, -1.78], [-3.777, 5.036, -0.89], [1.259, 2.518, -0.89], [-1.259, 2.518, -0.89], [-1.259, 5.036, -0.89], [-1.259, 7.553, -0.89], [3.777, 5.036, -0.89], [1.259, 5.036, -0.89], [1.259, 7.553, -0.89], [-2.518, 2.518, 0.0], [-2.518, 5.036, 0.0], [0.0, 0.0, 0.0], [0.0, 2.518, 0.0], [0.0, 5.036, 0.0], [0.0, 7.553, 0.0], [2.518, 2.518, 0.0], [2.518, 5.036, 0.0], [-2.518, 3.777, 0.89], [-2.518, 6.294, 0.89], [0.0, 1.259, 0.89], [0.0, 3.777, 0.89], [0.0, 6.294, 0.89], [0.0, 8.812, 0.89], [2.518, 3.777, 0.89], [2.518, 6.294, 0.89], [-1.259, 1.259, 1.78], [-1.259, 3.777, 1.78], [-3.777, 3.777, 1.78], [1.259, 1.259, 1.78], [1.259, 3.777, 1.78], [1.259, 6.294, 1.78], [-1.259, 6.294, 1.78], [3.777, 3.777, 1.78], [-1.259, 2.518, 2.67], [-1.259, 5.036, 2.67], [-3.777, 5.036, 2.67], [1.259, 2.518, 2.67], [1.259, 5.036, 2.67], [1.259, 7.553, 2.67], [-1.259, 7.553, 2.67], [3.777, 5.036, 2.67], [0.0, 0.0, 3.561], [0.0, 2.518, 3.561], [-2.518, 2.518, 3.561], [-2.518, 5.036, 3.561], [2.518, 2.518, 3.561], [2.518, 5.036, 3.561], [0.0, 5.036, 3.561], [0.0, 7.553, 3.561], [-0.0, 3.776, 4.444], [-0.001, 6.294, 4.444], [-0.003, 8.812, 4.445], [-0.002, 1.258, 4.445], [2.516, 6.295, 4.457], [-2.519, 6.294, 4.454], [-2.517, 3.777, 4.455], [2.516, 3.775, 4.456], [-1.246, 1.256, 5.342], [-1.245, 3.776, 5.341], [1.243, 8.811, 5.339], [1.243, 3.777, 5.342], [-1.247, 6.292, 5.34], [1.242, 6.293, 5.343], [1.244, 1.257, 5.341], [-1.247, 8.811, 5.343], [-1.244, 2.516, 6.228], [-3.791, 5.033, 6.231], [3.788, 5.033, 6.23], [1.243, 2.516, 6.228], [-1.244, 7.551, 6.23], [1.242, 7.553, 6.228], [-1.243, 5.034, 6.231], [1.244, 5.035, 6.231], [2.517, 2.515, 7.065], [-2.517, 5.032, 7.069], [2.517, 7.554, 7.064], [2.517, 5.035, 7.069], [-0.001, 2.517, 7.172], [-0.004, 10.07, 7.172], [-0.001, 5.035, 7.174], [-0.001, 7.553, 7.173], [-2.519, 3.773, 7.926], [-2.52, 6.293, 7.921], [2.514, 3.773, 7.922], [2.517, 6.294, 7.924], [-0.004, 3.774, 8.097], [-0.0, 6.294, 8.097], [-0.0, 8.812, 8.098], [0.0, 1.257, 8.097], [-1.339, 3.772, 8.911], [-1.339, 6.3, 8.905], [-3.7, 6.296, 8.907], [3.697, 3.772, 8.906], [1.333, 3.777, 8.904], [3.698, 6.29, 8.909], [-3.701, 3.774, 8.91], [1.334, 6.289, 8.906], [-1.709, 5.037, 9.708], [1.701, 2.519, 9.718], [-3.333, 5.036, 9.71], [-1.714, 7.554, 9.714], [-1.706, 2.512, 9.719], [1.705, 7.548, 9.715], [3.319, 5.029, 9.711], [1.7, 5.032, 9.713], [-1.243, 5.038, 10.975], [-1.262, 2.516, 10.994], [1.245, 2.516, 10.986], [3.769, 5.023, 10.979], [1.248, 7.547, 10.984], [-1.256, 7.556, 10.98], [-3.808, 5.029, 10.972], [1.246, 5.032, 10.977], [-1.341, 7.599, 14.075], [-3.866, 5.073, 14.077], [0.852, 7.915, 14.25], [-1.679, 5.411, 14.27], [-0.444, 1.662, 14.724], [2.071, 4.179, 14.722], [0.166, 6.087, 15.431], [-2.355, 3.567, 15.432], [4.209, 4.558, 15.383], [1.698, 2.034, 15.376], [-0.014, 3.747, 15.24], [2.501, 6.27, 15.22], [-1.289, 7.539, 16.361], [-3.808, 5.022, 16.362], [1.331, 7.436, 16.903], [-1.188, 4.92, 16.902], [0.774, 2.957, 17.357], [3.288, 5.479, 17.355], [1.022, 5.223, 17.694], [-1.493, 2.709, 17.695], [-2.698, 6.43, 17.809], [-0.183, 8.949, 17.807], [2.514, 3.734, 18.979], [-0.003, 1.216, 18.976], [-1.178, 4.909, 19.16], [1.341, 7.424, 19.156], [-0.933, 7.184, 19.26], [-3.453, 4.664, 19.26], [1.034, 5.212, 19.966], [-1.482, 2.696, 19.966], [1.125, 2.604, 20.484], [3.645, 5.122, 20.483], [-1.94, 5.67, 21.197], [0.579, 8.186, 21.196], [-1.697, 7.945, 21.298], [-4.215, 5.426, 21.294], [-0.352, 4.083, 21.476], [2.166, 6.598, 21.474], [-0.18, 6.428, 22.648], [-2.698, 3.909, 22.645], [1.139, 2.589, 22.754], [3.659, 5.108, 22.753], [1.392, 4.856, 23.1], [-1.129, 2.34, 23.094]]}}], "notes_on_the_results": {"notes": ["the search could add or remove atoms at the chemical potentials given, as if from a reservoir, and the interface energy includes what that gained; had the two crystals been their only source, with pure elements left over, the same cells would give −2.08 J/m², or less if those elements reacted in turn"]}, "run_times": ["structure search with the learned potential PET-MAD, 2 runs (238 to 244 atoms): 1,749 to 1,761 s each on 16 vCPUs (AMD EPYC).", "r²SCAN relaxation in our DFT code, 2 runs (238 to 244 atoms): 747 to 2,920 s each on 16 vCPUs (AMD EPYC).", "r²SCAN single point in our DFT code, 2 runs (238 to 244 atoms): 1,654 to 2,177 s each on 16 vCPUs (AMD EPYC, Intel Xeon)."]}